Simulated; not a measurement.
{"formula": "Ti5NiZn4", "space_group": "P4/mmm", "property": "magnetic ground state among collinear orders", "method": {"name": "r²SCAN", "program": "dft", "known_error": "On metals of V to Ni other than oxides and halides in our tests, it told rightly whether a magnet has a net moment or is an antiferromagnet in 82 of 96, made strong magnets' net moments 14% too large on average, and gave moments to 13 of 22 that have no magnetic order. Its competing phases and elements may have used any of our builds. Put on one zero, their energies agreed within 0.13 meV per atom in nine of ten, but about one magnetic run in fifty ended in another state."}, "notes": ["The moments are spins alone, and a site's is that within a sphere whose radius is about 0.4 of its atom's shortest bond.", "A label such as Ti1 counts that element's sites, in the structure's order.", "The polarisation is averaged over about 0.1 eV.", "Moments that are too large can reverse the polarisation's sign, as they do in iron.", "In our tests r²SCAN made most magnetic metals' net moments too large, a few by over half. A weak moment can be several times too large, and even a large one may not be real."], "caution": "Some of these results are doubtful; see the notes after them.", "values": {"magnetic_order": "ferrimagnetic", "kind_of_order_is_decided_in_this_method": false, "net_moment_μB_per_formula_unit": 2.94, "magnetisation_T": 0.23, "site_moments_μB": {"Ti1": -0.76, "Ti2": 0.75, "Ti3": 0.56, "Ni": 0.53}, "spin_polarisation_at_fermi_level_percent": 1, "list_of_orders": [{"order": "the ground state's order (spins opposed in none of the Ni–Ti3 pairs at 2.61 Å, none of the Ti2–Ti3 pairs at 3.86 Å and all of the Ti1–Ti2 pairs at 3.86 Å)", "energy_meV_per_magnetic_atom": -0.2}, {"order": "spins opposed in none of the Ni–Ti3 pairs at 2.61 Å, all of the Ti2–Ti3 pairs at 3.86 Å and all of the Ti1–Ti2 pairs at 3.86 Å", "energy_meV_per_magnetic_atom": 0}, {"order": "spins opposed in none of the Ni–Ti3 pairs at 2.61 Å, half of the Ti2–Ti3 pairs at 3.86 Å and half of the Ti1–Ti2 pairs at 3.86 Å", "energy_meV_per_magnetic_atom": 0.5}]}, "structure": {"cell": {"a": 2.813, "c": 18.91}, "sites": [["Ti", "1a", 0, 0, 0], ["Ti", "2g", 0, 0, 0.2047], ["Ti", "2g", 0, 0, 0.4101], ["Ni", "1d", 0.5, 0.5, 0.5], ["Zn", "2h", 0.5, 0.5, 0.1023], ["Zn", "2h", 0.5, 0.5, 0.3068]], "relaxed_in": "r²SCAN", "starting_structure": "a calculated one from the Alexandria database"}, "ground_state": {"method": "r²SCAN", "program": "dft", "energy_above_hull_meV_per_atom": 28}, "notes_on_the_results": {"notes": ["By their coarse meshes of k-points, the list's energies can be several meV off.", "The crystal's relaxation moved far from the starting structure.", "The magnetic order is undecided, since the lowest states are too close to rank with confidence. One of them has a net moment of 4.6 μB per formula unit, and the values are for another. Spins are parallel out to 3.40 Å, and opposed in all of the Ti1–Ti2 pairs at 3.87 Å and in none of the Ti2–Ti3 pairs at 3.88 Å.", "This is the lowest state found from 40 collinear starts. The list's distances and energies, per Ti or Ni atom, are from rougher runs with fewer k-points, on the structure relaxed from parallel spins. With the two compared states relaxed and with the full k-points, this state lies 1.1 meV per Ti or Ni atom below parallel spins. The list leaves out further states, from +1.2 up."]}}